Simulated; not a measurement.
{"formula": "NiRh2O4", "space_group": "I4_1/amd", "property": "electric field gradients and quadrupole couplings", "method": {"name": "r²SCAN+U (U = 2.4 eV on Ni)", "program": "our DFT code", "known_error": "In our tests on 74 crystals, none a known magnet or with a U, 83 quadrupole couplings lay typically 10% from the measured ones, but small ones can be far off, and in four salts with nearly degenerate d orbitals Fe's Mössbauer splittings were mostly 1.6 to 3 times too large."}, "notes": ["The gradients are for atoms at rest. Vzz is the tensor's principal value of largest size. A coupling is the size of eQVzz/h, for the isotope's tabulated quadrupole moment Q (Stone, IAEA, INDC(NDS)-0833, 2021).", "The gradient at Ni is less sure than the known error says. In our repeats of gradients over 0.3 × 10²¹ V/m² that passed our other checks, our DFT code's and VASP's sizes differed by over a quarter at 17 of 48 sites of Ni and 12 of 44 of Ir, against 4% of all others.", "The remaining notes are on the crystal's structure and ground state.", "In our tests on oxides of divalent Mn or Ni, the gap in r²SCAN with a U was mostly too narrow, by up to 1.8 eV.", "r²SCAN+U can choose the wrong magnetic order, or give one to a crystal that really has none."], "caution": "The crystal's structure or ground state is in some doubt; see the notes after the results.", "values": {"sites": {"Ni": {"Vzz_1e21_V_per_m2": -5.91, "asymmetry": 0.25, "isotope": "61Ni", "quadrupole_coupling_size_MHz": 23.1, "highest_NQR_line_MHz": 11.7}, "Rh": {"Vzz_1e21_V_per_m2": -2.88, "asymmetry": 0.42}, "O": {"Vzz_1e21_V_per_m2": -0.89, "asymmetry": 0.6, "isotope": "17O", "quadrupole_coupling_size_MHz": 0.55, "highest_NQR_line_MHz": 0.155}}}, "structure": {"origin_choice": 2, "cell": {"a": 6.007, "c": 8.57}, "sites": [["Ni", "4a", 0, 0.75, 0.125], ["Rh", "8d", 0, 0, 0.5], ["O", "16h", 0, 0.0185, 0.2613]], "relaxed_in": "r²SCAN+U (U = 2.4 eV on Ni)", "starting_structure": "a calculated one from the Materials Project"}, "ground_state": {"method": "r²SCAN+U", "program": "our DFT code", "energy_above_hull_meV_per_atom": 50, "magnetic_order": "antiferromagnetic"}, "notes_on_the_results": {"notes": ["By Löwdin's projections, O's p orbital along the axis of Vzz holds 1.66 electrons, and the two across it 1.66 each on average. These counts move charge from anions to cations, so they compare only between sites with like neighbours, and to about 0.03 electron. In our tests an imbalance of under 0.2 electron followed the gradient poorly.", "The gradients are those of the magnetic state, whose order, uneven filling of the orbitals or slight distortion can give a site a gradient or an asymmetry that the structure's symmetry forbids. Where it makes a site's atoms differ, the largest is given. Vzz runs from −0.89 to −0.11 at O and from −2.88 to −1.77 at Rh. An NQR line leaves out the hyperfine field of that order, which would split it.", "The remaining notes are on the crystal's structure and ground state.", "The crystal's structure is within 0.1 Å of space group Fd-3m.", "In its magnetic order, a distortion strains the crystal by up to 2.3% and shifts atoms by up to 0.04 Å, which is averaged out in the structure that is given."]}, "run_times": {"this_property": ["Our DFT code, r²SCAN+U single point with electric field gradients (28 atoms, 144 k-points, spin-polarised): 64 s on 16 vCPUs (AMD EPYC).", "Our DFT code, r²SCAN+U single point (28 atoms, 144 k-points, spin-polarised): 82 s on 16 vCPUs (AMD EPYC).", "Together these used 39 vCPU-minutes."]}}